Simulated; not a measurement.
{"formula": "Sc6In2O", "space_group": "Fm-3m", "property": "electric field gradients and quadrupole couplings", "method": {"name": "r²SCAN", "program": "dft", "known_error": "In our tests on 74 crystals, none a known magnet or with a U, 83 quadrupole couplings lay typically 10% from the measured ones, but small ones can be far off, and in four salts with nearly degenerate d orbitals Fe's Mössbauer splittings were mostly 1.6 to 3 times too large."}, "notes": ["The gradients are for atoms at rest. Vzz is the tensor's principal value of largest size. A coupling is the size of eQVzz/h, for the isotope's tabulated quadrupole moment Q (Stone, IAEA, INDC(NDS)-0833, 2021).", "Spin–orbit coupling is left out, which can move the gradients at and beside In. In our tests it moved some heavy elements' by next to nothing, and Bi's in Bi₂Se₃ by over half.", "The gradients are those of the magnetic state, whose order, uneven filling of the orbitals or slight distortion can give a site a gradient or an asymmetry that the structure's symmetry forbids. Where it makes a site's atoms differ, the largest is given. An NQR line leaves out the hyperfine field of that order, which would split it.", "The remaining notes are on the crystal's structure and ground state.", "r²SCAN can give a metal moments that are too large, or that the real one lacks, and can choose the wrong order."], "values": {"sites": {"Sc": {"Vzz_1e21_V_per_m2": -2.56, "asymmetry": 0.0, "Vzz_axis": "along ⟨100⟩ (towards a neighbouring O)", "isotope": "45Sc", "quadrupole_coupling_size_MHz": 13.6, "highest_NQR_line_MHz": 2.91}, "In": {"Vzz_1e21_V_per_m2": 0.0}, "O": {"Vzz_1e21_V_per_m2": 0.0}}}, "structure": {"cell": {"a": 8.981}, "sites": [["Sc", "24e", 0.2504, 0, 0], ["In", "8c", 0.25, 0.25, 0.25], ["O", "4a", 0, 0, 0]], "relaxed_in": "r²SCAN", "starting_structure": "a calculated one from the Alexandria database"}, "ground_state": {"method": "r²SCAN", "program": "dft", "energy_above_hull_meV_per_atom": 24, "magnetic_order": "ferromagnetic"}, "notes_on_the_results": {"notes": ["Among the atoms of Sc, Vzz lies along 3 different directions."]}, "run_times": {"this_property": ["r²SCAN single point with electric field gradients (9 atoms, 13×13×13 k-mesh, spin-polarised): 17 s on 16 vCPUs (AMD EPYC).", "r²SCAN single point with electric field gradients (9 atoms, 1,024 k-points, spin-polarised): 31 s on 4 vCPUs (AMD EPYC).", "Together these used 6.6 vCPU-minutes."]}}